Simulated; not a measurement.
{"formula": "HfNb2Pd9", "space_group": "I4/mmm", "property": "relaxed structure and formation energy", "method": {"name": "r²SCAN", "program": "dft", "known_error": "On alloys and other crystals with few anions or none in our tests, it missed measured formation enthalpies by 0.05 eV per atom and volumes by 1.5% on average. Its competing phases and elements may have used any of our builds. Put on one zero, their energies agreed within 0.13 meV per atom in nine of ten, but about one magnetic run in fifty ended in another state."}, "notes": ["A learned potential took the relaxation's first steps, and DFT finished it. No distortion of lower symmetry was looked for, except any that an order of spins or orbitals brings, so the crystal may be unstable against one.", "The values with spin–orbit coupling rest on a further run, with no atom moved. All the others leave it out.", "The hull is built from a list of measured and predicted phases of these elements, in the same method. Most of those were relaxed by a learned potential and then loosely by DFT, which in a few left the potential's cell as it was.", "In our tests the cohesive energies of 22 transition metals missed by 0.4 eV per atom on average, and a compound carries its elements' errors in proportion.", "The states at the Fermi level are averaged over about 0.1 eV.", "A label such as Pd1 counts that element's sites, in the structure's order.", "The formation energy is relative to hcp Hf, bcc Nb and fcc Pd (ferromagnetic in r²SCAN, unlike the real metal; the moments lower that metal by about 10 meV per Pd atom).", "Our list of phases has no other structure of this formula, so none was compared."], "values": {"formation_energy_eV_per_atom": -0.566, "energy_above_hull_meV_per_atom": 22, "cohesive_energy_eV_per_atom": 5.24, "band_gap_eV": 0.0, "states_at_fermi_level_per_eV_per_atom": 0.36, "unenhanced_sommerfeld_coefficient_mJ_per_K2_per_mol_of_atoms": 0.86, "density_g_per_cm3": 11.83, "volume_Å3_per_atom": 15.47, "magnetic_order": "none", "formation_energy_with_spin_orbit_eV_per_atom": -0.565, "band_gap_with_spin_orbit_eV": 0.0, "states_at_fermi_level_with_spin_orbit_per_eV_per_atom": 0.36, "dimensions_of_bonding": 3, "is_polar": false, "nearest_neighbours_Å": {"Hf–Pd": 2.77, "Nb–Pd": 2.77, "Pd–Pd": 2.77}, "neighbours": {"Hf": "12 Pd (4 at 2.77 and 8 at 2.85 Å) [cuboctahedron]", "Nb": "12 Pd (8 at 2.77 and 4 at 2.81 Å) [cuboctahedron]", "Pd1": "4 Hf at 2.77 Å and 8 Pd at 2.85 Å [cuboctahedron]", "Pd2": "8 Pd (4 at 2.77 and 4 at 2.79 Å) and 4 Nb at 2.81 Å [cuboctahedron]", "Pd3": "4 Nb at 2.77 Å and 8 Pd at 2.79 Å [cuboctahedron]", "Pd4": "2 Nb at 2.77 Å, 8 Pd (4 at 2.77, 2 at 2.79 and 2 at 2.85 Å) and 2 Hf at 2.85 Å [cuboctahedron]"}, "shortest_distances_of_other_pairs_Å": {"Hf–Hf": 3.92, "Nb–Nb": 3.92}, "lowest_mixture_of_other_formulas": [{"formula": "NbPd3", "space_group": "Pmmn", "share_of_atoms": 0.667, "formation_energy_eV_per_atom": -0.442, "structure_is_from": "the Materials Project"}, {"formula": "HfPd3", "space_group": "P6_3/mmc", "share_of_atoms": 0.333, "formation_energy_eV_per_atom": -0.881, "structure_is_from": "the Materials Project"}], "energy_above_that_mixture_meV_per_atom": 22}, "structure": {"cell": {"a": 3.924, "c": 24.116}, "sites": [["Hf", "2a", 0, 0, 0], ["Nb", "4e", 0, 0, 0.3333], ["Pd", "2b", 0, 0, 0.5], ["Pd", "4d", 0, 0.5, 0.25], ["Pd", "4e", 0, 0, 0.1679], ["Pd", "8g", 0, 0.5, 0.0857]], "relaxed_in": "r²SCAN", "before_relaxation": {"source": "a calculated one, made by putting other elements into a structure from the Materials Project or the Crystallography Open Database and relaxing it with the learned potential PET-OMat", "space_group": "I4/mmm", "cell": {"a": 3.956, "c": 24.276}, "sites": [["Hf", "2a", 0, 0, 0], ["Nb", "4e", 0, 0, 0.3333], ["Pd", "2b", 0, 0, 0.5], ["Pd", "4d", 0, 0.5, 0.25], ["Pd", "4e", 0, 0, 0.1673], ["Pd", "8g", 0, 0.5, 0.0852]]}}, "notes_on_the_results": {"notes": ["No lower state came from starting with parallel or opposed spins."]}, "run_times": {"relaxation_and_ground_state": ["The learned potential PET-MAD, first guess at the structure, which DFT may not use (12 atoms): 18 s on 4 vCPUs (Intel Xeon).", "r²SCAN single point, 8 runs (12 atoms): from 15 s (200 k-points, light settings) to 41 s (243 k-points, spin-polarised, light settings) on 4 vCPUs (Intel Xeon), summing to 3.0 min.", "r²SCAN single point, 4 runs (24 atoms, 100 k-points, spin-polarised, light settings): 13 to 23 s each on 16 vCPUs (AMD EPYC), summing to 65 s.", "r²SCAN relaxation (12 atoms, 200 k-points, 5 steps): 7 s on 16 vCPUs (Intel Xeon).", "r²SCAN single point with band energies (12 atoms, 256 k-points, bands at 119 k-points): 18 s on 16 vCPUs (AMD EPYC).", "r²SCAN single point with density of states (12 atoms, 144 k-points, 1,152-point k-mesh for the density of states): 6 s on 16 vCPUs (AMD EPYC).", "r²SCAN+SOC single point with density of states (12 atoms, 144 k-points, 1,152-point k-mesh for the density of states): 23 s on 16 vCPUs (AMD EPYC).", "Together these used 45 vCPU-minutes."]}}